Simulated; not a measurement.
{"formula": "LaNiSn", "space_group": "Pnma", "property": "dilute substitutional solute", "of": {"solute": "In"}, "method": {"name": "r²SCAN supercell, relaxed in a fixed cell and corrected for its strain", "program": "dft", "known_error": "In pure non-magnetic metals, plain r²SCAN missed 22 measured heats of solution by 0.13 eV on average and up to 0.5, 32 changes of volume by 0.6 Å³ and up to 3.8, with transition metals' the worst, and 18 bindings with a vacancy by 0.07 eV and up to 0.2, and all three heats at saturation were 0.3 to 0.7 eV too high; no compound was checked."}, "notes": ["One atom of In took the place of one of Sn or Ni or La in a supercell of 48 atoms that repeats every 10.7 Å, and the atoms were relaxed in the fixed cell. Each of three unlike sites was calculated.", "The values leave out spin–orbit coupling."], "values": {"replaces": "Sn", "heat_of_solution_from_its_element_eV": -0.37, "chemical_potential_of_the_replaced_atom_for_that_heat_from_its_element_eV": -0.92, "heat_of_solution_at_saturation_eV": 0.23, "change_of_volume_Å3_per_solute_atom": -0.1}, "structure": {"cell": {"a": 7.856, "b": 4.747, "c": 7.216}, "sites": [["La", "4c", 0.0355, 0.25, 0.1859], ["Ni", "4c", 0.3293, 0.25, 0.9262], ["Sn", "4c", 0.1782, 0.25, 0.6045]], "relaxed_in": "r²SCAN", "starting_structure": "a calculated one from the Materials Project"}, "ground_state": {"method": "r²SCAN", "program": "dft", "energy_above_hull_meV_per_atom": 3, "magnetic_order": "none"}, "notes_on_the_results": {"notes": ["Its heat of solution on Sn is −0.37 eV, counted from tetragonal In (space group I4/mmm), so dissolving it gives off heat. That is for the growth of the host that favours the solute most, with a chemical potential, counted from the element at 0 K, of −0.92 eV for Sn, in equilibrium with solid LaNi₅ from the Materials Project, solid La₄Sn₃ (structure by analogy) and solid La₄Ni₂Sn₅ (structure by analogy). The heat would be 0.25 eV on Ni and 0.84 eV on La, in the growth that favours each. At saturation the heat on Sn is 0.23 eV, with chemical potentials, counted from the elements at 0 K, of −0.60 eV for In and −0.92 eV for Sn, in equilibrium with solid LaNi₅ from the Materials Project, solid La₄Sn₃ (structure by analogy), solid La₄Ni₂Sn₅ (structure by analogy) and solid LaNiIn from OQMD. That heat depends on how stable solid La₄Sn₃, solid La₄Ni₂Sn₅ and solid LaNiIn really are, for which only a predicted structure was used. The higher the heat at saturation, the less dissolves.", "With the In on Sn, relaxing moves the nearest atoms: 4 Ni by 0.05 Å outwards on average. The In ends 0.05 Å off the site, and as nearest neighbours has 4 Ni at 2.65 to 2.80 Å. By the cell's stress and the host's bulk modulus, each atom of In would hardly change the crystal's volume, by −0.1 Å³. This state has no moments, and no run started with one on the solute.", "On Ni the In would change the volume by +17.4 Å³, and has 4 Sn at 2.79 to 2.94 Å and 3 La at 3.17 to 3.23 Å. On La it would change the volume by −7.9 Å³, and has 4 Ni at 2.74 to 3.21 Å, 6 Sn at 3.00 to 3.84 Å and 3 La at 3.52 to 3.73 Å.", "No site between the atoms was calculated. Each cell was relaxed again after the In had been pushed 0.3 Å off its place, so that no symmetry could hold it. That gained no more than 0.02 eV. A lower form may still have been missed. Zero-point motion and the entropy of vibrations are left out."]}, "run_times": {"this_property": ["Choice of a supercell: 3 s on 16 vCPUs (AMD EPYC).", "r²SCAN single point, 9 runs: from 19 s (12 atoms, 512 k-points) to 3.8 min (48 atoms, 128 k-points) on 16 vCPUs (AMD EPYC), summing to 15 min.", "r²SCAN relaxation in a fixed cell, 9 runs (48 atoms, 16 k-points): from 34 s (4 steps) to 74 s (5 steps) on 16 vCPUs (AMD EPYC), summing to 9.4 min.", "Together these used 6.4 vCPU-hours.", "Its runs, timed or not, include those on the perfect crystal, but not any shared ones behind its elements' energies and its competing phases."]}}